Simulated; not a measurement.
{"formula": "Li3NpSb2Se6", "space_group": "C2/m", "property": "effective masses", "method": {"name": "r²SCAN without spin–orbit coupling or phonons, as the bare bands' conductivity masses, averaged over each edge's carriers at 300 K", "program": "The DFT code and BoltzTraP2 26.3.1"}, "notes": ["A carrier's mass is the harmonic mean over directions.", "The distance to the next band is the least at one k-point, among the states within 0.1 eV of the edge.", "The masses are averaged over magnetic domains.", "The moments are held in their order, which a real crystal may have lost at 300 K. Another order, even of nearly the same energy, can halve or double a heavy mass.", "In reality an actinide's 5f bands are much changed by spin–orbit coupling and by correlation, which are left out, so the figures for any edge that is made of them are only a rough guide.", "The remaining notes are on the crystal's structure and ground state.", "A partly filled 5f shell has several states in r²SCAN, and a calculation can end in one that is up to 0.1 eV per atom above the lowest, with another gap and another ranking of the magnetic orders.", "The ground state's moments on neptunium are the spins alone, without the orbital moments that spin–orbit coupling brings. The real moments on neptunium, and their order, may be quite different, or they may vanish.", "r²SCAN puts the filled 5f levels of neptunium too high and the empty ones too low, so the real gap may be much wider than r²SCAN's.", "With spin–orbit coupling a gap in r²SCAN is usually too narrow, so it needn't be nearer the real one than the gap without.", "r²SCAN can choose the wrong magnetic order, or give one to a crystal that really has none."], "caution": "Some of these results are doubtful; see the notes after them.", "structure": {"cell": {"a": 7.095, "b": 12.317, "c": 6.946, "beta": 109.52}, "sites": [["Li", "2a", 0, 0, 0], ["Li", "4g", 0, 0.3197, 0], ["Np", "2d", 0, 0.5, 0.5], ["Sb", "4h", 0, 0.1652, 0.5], ["Se", "4i", 0.2441, 0, 0.7583], ["Se", "8j", 0.2464, 0.1694, 0.2436]], "relaxed_in": "r²SCAN", "starting_structure": "a calculated one from the Alexandria database"}, "values": {"electron_mass_mₑ": 0.72, "electron_masses_by_direction_mₑ": {"along b": 0.5, "at 3° from a": 0.51, "at 3° from the normal to the ab plane": 5.3}, "electron_density_of_states_mass_mₑ": 1.4, "effective_density_of_conduction_states_at_300_K_per_cm3": 4.1e+19, "distance_to_the_next_conduction_band_of_its_spin_eV": 0.08, "hole_mass_mₑ": 14, "hole_masses_by_direction_mₑ": {"at 15° from the normal to the ab plane": 9.7, "along b": 11, "at 15° from a": 43}, "hole_density_of_states_mass_mₑ": 11, "effective_density_of_valence_states_at_300_K_per_cm3": 8.8e+20, "distance_to_the_next_valence_band_of_its_spin_eV": 0.04}, "ground_state": {"method": "r²SCAN", "program": "dft", "energy_above_hull_meV_per_atom": 16, "magnetic_order": "antiferromagnetic", "kind_of_order_is_decided_in_this_method": false}, "notes_on_the_results": {"notes": ["The magnetic cell is twice as large as the crystal's primitive cell. That folds the bands, so the next band can be the same one, brought from another wavevector.", "The remaining notes are on the crystal's structure and ground state.", "The ground state's band edges weren't searched for again with spin–orbit coupling, so its gap with that may be too wide.", "Its orders lie further apart than couplings of spins could put them, mostly by their fillings of the 5f orbitals, so the order is in doubt."], "on_the_method": {"known_error": "We have no test on magnets or on bands as narrow as its holes', whose masses depend strongly on the functional, and whose real carriers often hop as small polarons."}}, "run_times": {"this_property": ["r²SCAN single point with band energies, 6 runs (24 atoms, 80 k-points, spin-polarised): from 4.0 min (bands at 2 k-points) to 10 min (bands at 320 k-points) on 16 vCPUs (Intel Xeon), summing to 46 min.", "BoltzTraP2, band interpolation and Boltzmann transport (24 atoms, 20 bands, 555 irreducible k-points): 7 s on 4 vCPUs (AMD EPYC).", "Together these used 12 vCPU-hours."]}}